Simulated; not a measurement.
{"formula": "AsOF", "space_group": "Pna2_1", "property": "electric field gradients and quadrupole couplings", "method": {"name": "r²SCAN+rVV10", "program": "dft", "known_error": "In our tests on 74 crystals, 83 quadrupole couplings of various elements lay typically 10% from the measured ones, and within 25% four times in five, though small ones can be far off."}, "notes": ["The gradients are for atoms at rest. Vzz is the tensor's principal value of largest size. A coupling is the size of eQVzz/h, for the isotope's tabulated quadrupole moment Q (Stone, IAEA, INDC(NDS)-0833, 2021).", "The remaining notes are on the crystal's structure and ground state.", "The gap in r²SCAN+rVV10 is typically 20 to 30% too narrow, by our tests."], "structure": {"cell": {"a": 5.852, "b": 7.756, "c": 4.292}, "sites": [["As", "4a", 0.1752, 0.0692, 0], ["O", "4a", 0.0942, 0.9219, 0.2966], ["F", "4a", 0.1008, 0.2527, 0.2228]], "relaxed_in": "r²SCAN+rVV10", "starting_structure": "a calculated one from the Alexandria database"}, "values": {"sites": {"As": {"Vzz_1e21_V_per_m2": -29.4, "asymmetry": 0.34, "Vzz_axis": "at 65° to its shortest bond (to F)", "isotope": "75As", "quadrupole_coupling_size_MHz": 221, "highest_NQR_line_MHz": 113}, "O": {"Vzz_1e21_V_per_m2": 11.8, "asymmetry": 0.61, "isotope": "17O", "quadrupole_coupling_size_MHz": 7.29, "highest_NQR_line_MHz": 2.06}, "F": {"Vzz_1e21_V_per_m2": 16.4, "asymmetry": 0.11}}}, "ground_state": {"method": "r²SCAN+rVV10", "program": "dft", "energy_above_hull_meV_per_atom": 18, "magnetic_order": "none"}, "notes_on_the_results": {"notes": ["By Löwdin's projections, As's p orbital along the axis of Vzz holds 0.93 electrons, and the two across it 0.52 each on average. These counts move charge from anions to cations, so they compare only between sites with like neighbours, and to about 0.03 electron. In our tests such counts followed large changes of a gradient, but not always those of about 10%.", "The remaining notes are on the crystal's structure and ground state.", "The crystal lies 18 meV per atom above another structure of this formula, one from Alexandria in space group Cc."]}, "run_times": {"this_property": ["r²SCAN+rVV10 single point with electric field gradients (12 atoms, 200 k-points): 20 s on 4 vCPUs (AMD EPYC).", "r²SCAN+rVV10 single point (12 atoms, 200 k-points): 29 s on 4 vCPUs (AMD EPYC).", "Together these used 3.3 vCPU-minutes."]}}